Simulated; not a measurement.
{"formula": "Sc2PtP", "space_group": "Amm2", "property": "electric field gradients and quadrupole couplings", "method": {"name": "r²SCAN", "program": "dft", "known_error": "In our tests on 74 crystals, 83 quadrupole couplings of various elements lay typically 10% from the measured ones, and within 25% four times in five, though small ones can be far off."}, "notes": ["The gradients are for atoms at rest. Vzz is the tensor's principal value of largest size. A coupling is the size of eQVzz/h, for the isotope's tabulated quadrupole moment Q (Stone, IAEA, INDC(NDS)-0833, 2021). A site's number counts its element's sites in the structure's order.", "Spin–orbit coupling is left out, which can move the gradients at and beside Pt. In our tests it moved some heavy elements' by next to nothing, and Bi's in Bi₂Se₃ by over half."], "caution": "Some of these results are doubtful; see the notes after them.", "structure": {"cell": {"a": 3.929, "b": 3.694, "c": 9.977}, "sites": [["Sc", "2a", 0, 0, 0], ["Sc", "2b", 0.5, 0, 0.2835], ["Pt", "2a", 0, 0, 0.7285], ["P", "2b", 0.5, 0, 0.556]], "relaxed_in": "r²SCAN", "starting_structure": "a calculated one from the Alexandria database"}, "values": {"sites": {"Sc1": {"Vzz_1e21_V_per_m2": -3.41, "asymmetry": 0.26, "Vzz_axis": "along c (towards a neighbouring Pt)", "isotope": "45Sc", "quadrupole_coupling_size_MHz": 18.1, "highest_NQR_line_MHz": 3.86}, "Sc2": {"Vzz_1e21_V_per_m2": -3.2, "asymmetry": 0.9, "Vzz_axis": "along a", "isotope": "45Sc", "quadrupole_coupling_size_MHz": 17.0, "highest_NQR_line_MHz": 3.34}, "Pt": {"Vzz_1e21_V_per_m2": null}, "P": {"Vzz_1e21_V_per_m2": -2.99, "asymmetry": 0.0}}}, "ground_state": {"method": "r²SCAN", "program": "dft", "energy_above_hull_meV_per_atom": 85, "magnetic_order": "none"}, "notes_on_the_results": {"notes": ["In 10²¹ V/m², Vzz comes out as −10.8 (asymmetry 0.25) at Pt. That isn't given as a value, since it's what is left of large parts that cancel, on which our codes have disagreed.", "At P, a coarser mesh of k-points may change the gradient by up to a quarter, or by 0.04 × 10²¹ V/m² where it is small.", "Where the asymmetry is near 1, Vzz's sign and axis say little."]}, "run_times": {"this_property": ["r²SCAN single point with electric field gradients, 2 runs (4 atoms): 13 s (5,400 k-points) and 33 s (13,680 k-points) on 16 vCPUs (AMD EPYC)."]}}